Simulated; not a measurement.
{"formula": "NbPdAl", "space_group": "Cmcm", "property": "relaxed structure and formation energy", "method": {"name": "r²SCAN", "program": "dft", "known_error": "On alloys and other crystals with few anions or none in our tests, it missed measured formation enthalpies by 0.05 eV per atom and volumes by 1.5% on average. Its competing phases and elements may have used any of our builds. Put on one zero, their energies agreed within 0.13 meV per atom in nine of ten, but about one magnetic run in fifty ended in another state."}, "notes": ["A learned potential took the relaxation's first steps, and DFT finished it. No distortion of lower symmetry was looked for, except any that an order of spins or orbitals brings, so the crystal may be unstable against one.", "The hull is built from a list of measured and predicted phases of these elements, in the same method. Most of those were relaxed by a learned potential and then loosely by DFT, which in a few left the potential's cell as it was.", "In our tests the cohesive energies of 22 transition metals missed by 0.4 eV per atom on average, and a compound carries its elements' errors in proportion.", "The states at the Fermi level are averaged over about 0.1 eV.", "The formation energy is relative to bcc Nb, fcc Pd (ferromagnetic in r²SCAN, unlike the real metal; the moments lower that metal by about 10 meV per Pd atom) and fcc Al.", "Our list of phases has no other structure of this formula, so none was compared."], "structure": {"cell": {"a": 3.436, "b": 13.23, "c": 4.106}, "sites": [["Nb", "4c", 0, 0.2481, 0.25], ["Pd", "4c", 0, 0.9224, 0.25], ["Al", "4c", 0, 0.5769, 0.25]], "relaxed_in": "r²SCAN", "before_relaxation": {"source": "a calculated one from the Alexandria database", "space_group": "Cmcm", "cell": {"a": 3.473, "b": 13.257, "c": 4.143}, "sites": [["Nb", "4c", 0, 0.2478, 0.25], ["Pd", "4c", 0, 0.9224, 0.25], ["Al", "4c", 0, 0.5776, 0.25]]}}, "values": {"formation_energy_eV_per_atom": -0.569, "energy_above_hull_meV_per_atom": 52, "cohesive_energy_eV_per_atom": 5.28, "band_gap_eV": 0.0, "states_at_fermi_level_per_eV_per_atom": 0.55, "unenhanced_sommerfeld_coefficient_mJ_per_K2_per_mol_of_atoms": 1.31, "density_g_per_cm3": 8.05, "volume_Å3_per_atom": 15.55, "magnetic_order": "none", "dimensions_of_bonding": 3, "is_polar": false, "nearest_neighbours_Å": {"Pd–Al": 2.67, "Nb–Nb": 2.68}, "neighbours": {"Nb": "6 Nb (4 at 2.68 and 2 at 3.44 Å), 4 Al (2 at 2.84 and 2 at 3.09 Å) and 4 Pd (2 at 2.88 and 2 at 3.05 Å)", "Pd": "6 Al (2 at 2.67 and 4 at 2.68 Å), 4 Nb (2 at 2.88 and 2 at 3.05 Å) and 2 Pd at 2.90 Å", "Al": "6 Pd (2 at 2.67 and 4 at 2.68 Å), 4 Nb (2 at 2.84 and 2 at 3.09 Å) and 2 Al at 2.89 Å"}, "lowest_mixture_of_other_formulas": [{"formula": "PdAl", "space_group": "P2_13", "share_of_atoms": 0.604, "formation_energy_eV_per_atom": -0.926, "structure_is_from": "the Materials Project"}, {"formula": "Nb15Pd", "space_group": "Pm-3m", "share_of_atoms": 0.333, "formation_energy_eV_per_atom": -0.062, "structure_is_from": "our own calculations"}, {"formula": "Nb2PdAl3", "space_group": "P6_3/mmc", "share_of_atoms": 0.062, "formation_energy_eV_per_atom": -0.64, "structure_is_from": "OQMD"}], "energy_above_that_mixture_meV_per_atom": 52}, "notes_on_the_results": {"notes": ["No lower state came from starting with parallel or opposed spins."]}, "run_times": {"relaxation_and_ground_state": ["The learned potential PET-MAD, first guess at the structure, which DFT may not use (6 atoms): 18 s on 4 vCPUs (Intel Xeon).", "r²SCAN single point, 10 runs: from 5 s (6 atoms, 480 k-points, light settings) to 19 s (12 atoms, 200 k-points, spin-polarised, light settings) on 4 vCPUs, summing to 96 s.", "r²SCAN single point, 3 runs (12 atoms, spin-polarised, light settings): from 10 s (200 k-points) to 11 s (240 k-points) on 16 vCPUs (AMD EPYC), summing to 31 s.", "r²SCAN relaxation (6 atoms, 450 k-points, 6 steps): 16 s on 4 vCPUs (Intel Xeon).", "r²SCAN relaxation (6 atoms, 900 k-points, 6 steps): 10 s on 16 vCPUs (AMD EPYC).", "r²SCAN single point with band energies (6 atoms, 450 k-points, bands at 375 k-points): 6 s on 16 vCPUs (AMD EPYC).", "Together these used 21 vCPU-minutes."]}}